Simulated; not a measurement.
{"formula": "NdNiGe2", "space_group": "Cmcm", "property": "plasma frequency and Fermi velocity", "method": {"name": "r²SCAN", "program": "Our DFT code and BoltzTraP2 26.3.1", "known_error": "In our tests on 28 metals, its plasma frequencies missed the measured ones by 13% in the median and were mostly too high, most of all in the magnets Fe and FeSn, at 1.7 and 2.6 times the measured."}, "notes": ["BoltzTraP2 interpolated the bands from 246 irreducible k-points. The sums over the Fermi surface are at 300 K, without spin–orbit coupling. The plasma frequency is Drude's, unscreened. All electrons are taken to have one mean free path λ, which isn't calculated. Correlations that make electrons heavier are left out.", "The remaining notes are on the crystal's structure and ground state.", "Nd is calculated as trivalent, with its 4f electrons held in the core, so their moment and levels are left out. Its PAW file is pslibrary's, regenerated with an added f projector that was set by agreement with VASP."], "values": {"plasma_frequency_eV": 4.35, "rms_fermi_velocity_1e5_m_per_s": 5.63, "resistivity_times_mean_free_path_1e-16_ohm_m2": 15.9, "lowest_plasma_frequency_eV": 3.38, "highest_plasma_frequency_eV": 4.78, "resistivity_times_mean_free_path_along_best_axis_1e-16_ohm_m2": 13.5, "resistivity_times_mean_free_path_along_worst_axis_1e-16_ohm_m2": 23.3}, "structure": {"cell": {"a": 4.234, "b": 16.687, "c": 4.197}, "sites": [["Nd", "4c", 0, 0.1084, 0.25], ["Ni", "4c", 0, 0.3178, 0.25], ["Ge", "4c", 0, 0.4571, 0.25], ["Ge", "4c", 0, 0.7496, 0.25]], "relaxed_in": "r²SCAN", "starting_structure": "a calculated one from the Materials Project"}, "ground_state": {"method": "r²SCAN", "program": "our DFT code", "energy_above_hull_meV_per_atom": 0, "magnetic_order_without_4f_moments": "none"}, "notes_on_the_results": {"notes": ["The plasma frequency is 4.78 eV along c, 4.75 along a and 3.38 along b, with a root mean square of 4.35.", "The resistivity times λ is 13.5 × 10⁻¹⁶ Ω m² along a, 13.9 along c and 23.3 along b, with a harmonic mean of 15.9."]}, "run_times": {"this_property": ["Our DFT code, r²SCAN single point with band energies (8 atoms, 320 k-points, bands at 102 k-points): 17 s on 4 vCPUs (AMD EPYC).", "Our DFT code, r²SCAN single point with band energies, 2 runs (8 atoms, 320 k-points): 8 s (bands at 246 k-points) and 10 s (bands at 320 k-points) on 16 vCPUs (AMD EPYC).", "BoltzTraP2, band interpolation and Boltzmann transport, 2 runs (8 atoms, 5 bands): 6 s (102 irreducible k-points) and 8 s (246 irreducible k-points) on 4 vCPUs (AMD EPYC).", "Together these used 6.9 vCPU-minutes."]}}